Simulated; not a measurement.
{"formula": "La2ZnIn3", "space_group": "Fmmm", "property": "electric field gradients and quadrupole couplings", "method": {"name": "r²SCAN", "program": "dft", "known_error": "In our tests on 74 crystals, 83 quadrupole couplings of various elements lay typically 10% from the measured ones, and within 25% four times in five, though small ones can be far off."}, "notes": ["The gradients are for atoms at rest. Vzz is the tensor's principal value of largest size. A coupling is the size of eQVzz/h, for the isotope's tabulated quadrupole moment Q (Stone, IAEA, INDC(NDS)-0833, 2021). A site's number counts its element's sites in the structure's order.", "Spin–orbit coupling is left out, which can move the gradients at and beside In. In our tests it moved some heavy elements' by next to nothing, and Bi's in Bi₂Se₃ by over half."], "caution": "Some of these results are doubtful; see the notes after them.", "values": {"sites": {"La1": {"Vzz_1e21_V_per_m2": -1.72, "asymmetry": 0.05, "isotope": "139La", "quadrupole_coupling_size_MHz": 8.55, "highest_NQR_line_MHz": 1.83}, "La2": {"Vzz_1e21_V_per_m2": -1.14, "asymmetry": 0.72, "isotope": "139La", "quadrupole_coupling_size_MHz": 5.7, "highest_NQR_line_MHz": 1.15}, "Zn": {"Vzz_1e21_V_per_m2": 5.31, "asymmetry": 0.02, "isotope": "67Zn", "quadrupole_coupling_size_MHz": 15.7, "highest_NQR_line_MHz": 4.7}, "In1": {"Vzz_1e21_V_per_m2": -3.82, "asymmetry": 0.86, "Vzz_axis": "along c (towards a neighbouring Zn)", "isotope": "115In", "quadrupole_coupling_size_MHz": 71.3, "highest_NQR_line_MHz": 11.1}, "In2": {"Vzz_1e21_V_per_m2": 6.46, "asymmetry": 0.64, "Vzz_axis": "along a", "isotope": "115In", "quadrupole_coupling_size_MHz": 121, "highest_NQR_line_MHz": 19.4}}}, "structure": {"cell": {"a": 8.058, "b": 9.684, "c": 16.771}, "sites": [["La", "8f", 0.25, 0.25, 0.25], ["La", "8g", 0.2506, 0, 0], ["Zn", "8i", 0, 0, 0.1672], ["In", "8i", 0, 0, 0.3285], ["In", "16m", 0, 0.2431, 0.0859]], "relaxed_in": "r²SCAN", "starting_structure": "a calculated one from the Alexandria database"}, "ground_state": {"method": "r²SCAN", "program": "dft", "energy_above_hull_meV_per_atom": 26, "magnetic_order": "none"}, "notes_on_the_results": {"notes": ["By Löwdin's projections, In1's p orbital along the axis of Vzz holds 0.89 electrons, and the two across it 0.81 each on average; In2's p orbital along the axis of Vzz holds 0.77 electrons, and the two across it 0.82 each on average. These counts move charge from anions to cations, so they compare only between sites with like neighbours, and to about 0.03 electron. In our tests an imbalance of under 0.2 electron followed the gradient poorly.", "At La1, La2 and Zn, a coarser mesh of k-points may change the gradient by up to a quarter, or by 0.04 × 10²¹ V/m² where it is small.", "Where the asymmetry is near 1, Vzz's sign and axis say little.", "The remaining notes are on the crystal's structure and ground state.", "Another structure of this formula, one built by analogy with a form of Sr₂ZnIn₃, in space group Cm, lies 13 meV per atom below the crystal."]}, "run_times": {"this_property": ["r²SCAN single point with electric field gradients (12 atoms, 600 k-points): 19 s on 16 vCPUs (AMD EPYC).", "r²SCAN single point with electric field gradients (12 atoms, 252 k-points): 59 s on 4 vCPUs (Intel Xeon).", "r²SCAN single point (12 atoms, 252 k-points): 91 s on 4 vCPUs (Intel Xeon).", "Together these used 15 vCPU-minutes."]}}